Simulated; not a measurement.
{"step": "Nb(CH3)3Cl2* + H* → Nb(CH3)2Cl2* + CH4*", "face": "NbSi₂(10-12)", "about": "Part of a network of reactions for the thermal atomic layer deposition of NbSi2 on itself. The slab was cut from the crystal at rev-vdW-DF2's lattice (a = 4.810, c = 6.607 Å), and is 7.6 Å thick, with its lowest 52% of atoms held and Si outermost. In rev-vdW-DF2 it had the lowest surface energy, by only 1 to 3%, of 24 endings of 6 low-index faces that aren't polar, each in its smallest cell, at chemical potentials midway between those of the film's equilibria with its two neighbouring solids. In rev-vdW-DF2's tests of this slab with Cl, CO and an adatom, a finer k-mesh than the energies' moved an energy of adsorption by up to 0.006 eV (0.5%), a wider cell (where the site was the same) by 0.01 eV (1.0%), and more held layers by 0.03 eV (2.5%), where the percentages are of those energies' mean size.", "method": "Plane-wave PAW DFT in our DFT code. rev-vdW-DF2 made the structures and vibrations, from starts that learned potentials proposed, and r²SCAN+rVV10, optB88-vdW and RPBE are single points on those structures. optB88-vdW is close kin to rev-vdW-DF2, so their agreement shows little, and RPBE has no dispersion, so it binds large fragments too weakly. A star marks what is adsorbed. Each fragment is alone in its cell on a clean face, where a film that grows is crowded and rough. Energies are electronic, with no zero-point energy unless they say so. The slab is Nb27Si60, with its lowest 45 atoms held, in a cell of 1.53 nm² by 25 Å, with a dipole correction. Its k-mesh is 2×2 shifted for structures and 3×3 shifted for energies, which are extrapolated from a Gaussian smearing of 0.2 eV. Each energy had a search for lower electronic states. rev-vdW-DF2's also tested for a magnet, and the other methods have spin only where it found one. Wavenumbers are with the slab held still, so by the reduced mass the stretch of a bond to one of its atoms is too low, by up to about half where that atom is much the lighter. Reactants and products are each at their lowest found, and apart, from runs that aren't among those timed here. For a metal complex that any cycle doses, a whole silane, H2, O2, O3 and N2O, that is only among the forms in which it lands from the gas. Atoms count as bonded within 1.22 times the sum of their covalent radii plus 0.1 Å, and hollows of different stacking aren't told apart.", "search": "The learned potential PET-MAD began 18 scans and 40 guesses with the bonds half made, and refined the lowest, which it also tried at 24 other places. Another learned potential climbed from 32 copies of the lowest tops. DFT tried 3 of the lowest paths, and a lower one may exist. Moves between sites and conformers are taken to be faster than the step. One calculator jumped between all these structures, which is the likely cause of any warning on its trajectory's energy.", "known_errors": ["Against 15 barriers of small molecules on Ru, Rh, Ir and NiAl, derived from measurements (three are those of functionals that match molecular beams, one of them RPBE), the mean absolute error was 0.41 eV (46% of the mean size) in rev-vdW-DF2, 0.50 (55%) in r²SCAN+rVV10, 0.35 (39%) in optB88-vdW and 0.16 (18%) in RPBE. On average rev-vdW-DF2 put the 7 from the gas 0.56 eV (77%) too low, the 5 splittings on the surface 0.29 eV (31%) too low and the 3 recombinations 0.28 eV (22%) too high. In rev-vdW-DF2, 29 differences between them of over 0.2 eV (0.87 on average) were 58% off, and 86% had the right sign. So rev-vdW-DF2 missed our pass mark (0.2 eV and 25%, with differences under 50% off and 85% right in sign). RPBE met it. Trends between faces are barely tested. No measured case had a halogen, a precursor or a large ligand, or was on Mo or a silicide.", "In all 26 whole reactions that were checked against tabulated enthalpies (of metal halides, carbonyls and RuO₄), all four methods put the way from the gaseous precursor to the film too far uphill, by a mean 1.6 to 1.9 eV a molecule (47% to 57% of the mean size). Their spread doesn't show this error, and how it's shared among the steps is unknown.", "A random 162 steps were searched again on PET-MAD alone, about three times as hard and from another seed. In rev-vdW-DF2 its top was over 0.1 eV lower (about 14% of a typical barrier) in 24, and that much higher in 11. Only 10 of the lower ones were converged saddles that lead to the products, and those were at most 0.5 eV lower.", "As a test of the program alone, VASP made r²SCAN+rVV10 single points on the same structures for 1099 steps of smaller fragments without spin. Its barriers differed from our DFT code's by a mean 0.004 eV (0.6% of their mean size), and by at most 0.03."], "outcome": "The top is a saddle that was converged on DFT's forces, with a negative curvature along its mode. DFT relaxations from its two sides gave the structures before and after it. Those could stop at 0.05 eV/Å, so either may be a shelf and no true minimum.", "top_above_the_reactants_eV": {"rev-vdW-DF2": 0.87, "r²SCAN+rVV10": 0.99, "optB88-vdW": 0.81, "RPBE": 0.71, "range": "0.28 eV, 33% of their mean size (0.18 eV without RPBE)"}, "reaction_energy_eV": {"rev-vdW-DF2": -1.14, "r²SCAN+rVV10": -1.14, "optB88-vdW": -1.22, "RPBE": -1.6, "range": "0.46 eV, 36% of their mean size (0.08 eV without RPBE)", "signs": "agree"}, "rates": {"about": "By transition-state theory, at kT/h over the highest in free energy of the top and the two sides, with no tunnelling, diffusion or count of equivalent paths. Where two fragments meet, a constant is per site, and is to be multiplied by both coverages. The adsorbate's atoms vibrate harmonically on a rigid slab, with imaginary modes and those under 50 cm⁻¹ raised to that, which understates the entropy of what is loosely bound.", "°C": [200, 300, 400], "forward": {"rev-vdW-DF2_zero_point_change_to_the_top_eV": -0.02, "rev-vdW-DF2_prefactor_over_the_top_at_300_°C_per_s": "2.5e+13", "log10_rate_constant_per_s": {"rev-vdW-DF2": [4.3, 6.0, 7.1], "r²SCAN+rVV10": [3.0, 4.9, 6.2], "optB88-vdW": [4.9, 6.4, 7.5], "RPBE": [6.0, 7.4, 8.3], "range": [3.0, 2.5, 2.1], "range_without_RPBE": [1.9, 1.5, 1.3]}}, "backward": {"rev-vdW-DF2_zero_point_change_to_the_top_eV": -0.09, "rev-vdW-DF2_prefactor_over_the_top_at_300_°C_per_s": "3.3e+09", "log10_rate_constant_per_s": {"rev-vdW-DF2": [-10.8, -7.3, -4.9], "r²SCAN+rVV10": [-12.1, -8.4, -5.8], "optB88-vdW": [-11.0, -7.5, -5.1], "RPBE": [-14.0, -10.0, -7.2], "range": [3.2, 2.7, 2.3], "range_without_RPBE": [1.3, 1.1, 0.9]}}}, "in_rev-vdW-DF2": {"apart": {"Nb(CH3)3Cl2*": "Nb to 3 Nb and 3 Si; C to 1 Si; C to 1 Nb; H to 1 Nb; Cl to 1 Nb (×2)", "H*": "H to 1 Nb and 1 Si", "Nb(CH3)2Cl2*": "Nb to 3 Nb and 3 Si; C to 1 Si; Cl to 1 Nb; Cl to 2 Nb", "CH4*": "no bond to the slab"}, "along_the_path": {"before": {"eV_against_the_top_on_the_structures_mesh": -0.15, "parting_Nb1–C10_Å": 2.33, "forming_C10–H16_Å": 2.26, "bonded": "Nb to 2 Nb and 2 Si; C to 1 Si; Cl to 1 Nb (×2); H to 1 Nb and 1 Si"}, "top": {"eV_against_the_top_on_the_structures_mesh": 0.0, "parting_Nb1–C10_Å": 2.48, "forming_C10–H16_Å": 1.69, "bonded": "Nb to 3 Nb and 2 Si; C to 1 Si; Cl to 1 Nb (×2); H to 1 Nb"}, "after": {"eV_against_the_top_on_the_structures_mesh": -1.39, "parting_Nb1–C10_Å": 4.55, "forming_C10–H16_Å": 1.1, "bonded": "Nb to 3 Nb and 3 Si; C to 1 Si; Cl to 1 Nb (×2)"}}, "at_the_top": {"bonds_to_the_slab_Å": {"Nb1–Si(s)": [2.56, 2.58], "Nb1–Nb(s)": [3.33, 3.51, 3.57], "C6–Si(s)": [1.96], "Cl14–Nb(s)": [2.58], "Cl15–Nb(s)": [2.58], "H16–Nb(s)": [2.11]}, "own_bonds_Å": {"Nb1–C2": 2.23, "Nb1–C6": 2.58, "Nb1–H9": 2.19, "Nb1–C10": 2.48, "Nb1–Cl14": 2.58, "Nb1–Cl15": 2.49, "Nb1–H16": 1.91}, "bader_charge_e": -1.06, "bader_charges_e": {"Nb1": 1.56, "C2": -0.35, "C6": -0.69, "C10": -0.25, "Cl14": -0.61, "Cl15": -0.59}, "work_function_eV": {"clean": 4.98, "with_it": 4.87}, "d_band_centre_of_the_bonded_atoms_when_clean_eV": 0.62, "largest_move_of_a_slab_atom_Å": 0.36, "wavenumbers_cm-1": "735i 72 90 103 115 147 159 179 196 202 210 217 237 246 277 285 292 313 361 423 447 451 456 619 695 705 730 802 855 1134 1159 1254 1335 1373 1382 1387 1399 1401 1438 2778 2910 2946 2958 2989 3030 3039 3046 3073", "structure_Å": "Nb1 0.00 0.00 1.44; C2 -0.19 -0.48 3.61; H3 -1.14 -0.19 4.09; H4 -0.14 -1.58 3.59; H5 0.65 -0.10 4.20; C6 -1.97 1.66 1.59; H7 -1.85 2.73 1.81; H8 -3.04 1.37 1.58; H9 -1.56 1.12 2.48; C10 0.81 2.10 2.49; H11 1.91 2.10 2.49; H12 0.42 1.89 3.49; H13 0.44 3.07 2.13; Cl14 -2.21 -1.33 1.51; Cl15 2.39 -0.48 1.94; H16 0.66 1.70 0.86; Nb(s) -2.07 -1.35 -1.07; Nb(s) 1.13 2.21 -1.13; Nb(s) 2.53 -0.63 -0.63; Si(s) -1.34 1.42 -0.25; Si(s) 0.32 -2.07 -0.04"}}, "doubts": ["Some of these results are doubtful; see the notes after them."], "notes_on_the_results": {"doubts": ["Nb(CH3)2Cl2* moves an atom of the slab by 1.51 Å, so it doesn't simply lie on the face as that was cut."]}, "run_times": ["a search for a fragment's poses with the learned potential PET-MAD (102 atoms): 1,352 s on 16 vCPUs (AMD EPYC).", "a search for a step's saddles with the learned potential PET-MAD (103 atoms): 1,650 s on 16 vCPUs (AMD EPYC).", "rev-vdW-DF2 search for a saddle and its ends in our DFT code, with the learned potential PET-MAD choosing the steps, 2 runs (103 atoms): 861 to 1,192 s each on 16 vCPUs (AMD EPYC, Intel Xeon).", "rev-vdW-DF2 relaxation of a slab in our DFT code (87 atoms): 33 s on 16 vCPUs (AMD EPYC).", "rev-vdW-DF2 single point on a slab in our DFT code, with a search for lower electronic states, 3 runs (87 to 103 atoms): 16 to 223 s each on 16 vCPUs (AMD EPYC).", "r²SCAN+rVV10 single point on a slab in our DFT code, with a search for lower electronic states, 2 runs (87 to 103 atoms): 89 to 131 s each on 16 vCPUs (AMD EPYC).", "optB88-vdW single point on a slab in our DFT code, with a search for lower electronic states, 2 runs (87 to 103 atoms): 48 to 77 s each on 16 vCPUs (AMD EPYC, Intel Xeon).", "RPBE single point on a slab in our DFT code, with a search for lower electronic states, 2 runs (87 to 103 atoms): 24 to 51 s each on 16 vCPUs (AMD EPYC).", "searches for saddles and their ends with a learned potential, and not DFT (103 atoms): 24 s on one shared H100.", "rev-vdW-DF2 force constants of an adsorbate by finite differences in our DFT code, 3 runs (103 atoms): 714 to 1,357 s each on 16 vCPUs (AMD EPYC, Intel Xeon)."]}